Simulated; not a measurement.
{"formula": "NaScPo2", "space_group": "R-3m", "property": "effective masses", "method": {"name": "r²SCAN+rVV10 without spin–orbit coupling or phonons, as the bare bands' conductivity masses, averaged over each edge's carriers at 300 K", "program": "The DFT code and BoltzTraP2 26.3.1", "known_error": "In our tests on two lead chalcogenides, of whose gaps spin–orbit coupling takes much, masses without it were about four times the measured ones or more."}, "notes": ["A carrier's mass is the harmonic mean over directions.", "The distance to the next band is the least at one k-point, among the states within 0.1 eV of the edge.", "Spin–orbit coupling splits a degenerate valence top, and can make the holes' density-of-states mass lighter.", "Coordinates of k are in the reciprocal axes of the conventional cell.", "The remaining notes are on the crystal's structure and ground state.", "Nearly all the compounds of Po from which the hull is built are copies of like elements' compounds, so a missing competing phase is likelier than usual.", "Without spin–orbit coupling, the gap in r²SCAN+rVV10 of a compound of Pb, Bi or Po can be far wider than the real one, as it is in PbTe and Bi₂Te₃.", "With spin–orbit coupling a gap in r²SCAN+rVV10 is usually too narrow, so it needn't be nearer the real one than the gap without."], "caution": "Some of these results are doubtful; see the notes after them.", "structure": {"cell": {"a": 4.321, "c": 22.802}, "sites": [["Na", "3a", 0, 0, 0], ["Sc", "3b", 0, 0, 0.5], ["Po", "6c", 0, 0, 0.2416]], "relaxed_in": "r²SCAN+rVV10", "starting_structure": "a guess, made by putting other elements into another crystal's structure, with its cell estimated from like compounds, by learned potentials and a fit to DFT's volumes"}, "values": {"electron_mass_mₑ": 0.68, "electron_masses_by_direction_mₑ": {"in the ab plane": 0.56, "along c": 1.2}, "electron_density_of_states_mass_mₑ": 2.1, "effective_density_of_conduction_states_at_300_K_per_cm3": 7.6e+19, "conduction_bottom_at": "zone-boundary point k = (0, 0.5, 1)", "distance_to_the_next_conduction_band_eV": 0.96, "hole_mass_mₑ": 0.34, "hole_masses_by_direction_mₑ": {"in the ab plane": 0.24, "along c": 2.6}, "hole_density_of_states_mass_mₑ": 0.8, "effective_density_of_valence_states_at_300_K_per_cm3": 1.8e+19, "valence_top_at": "Γ", "distance_to_the_next_valence_band_eV": 0.0}, "ground_state": {"method": "r²SCAN+rVV10", "program": "dft", "energy_above_hull_meV_per_atom": 0, "magnetic_order": "none"}, "notes_on_the_results": {"notes": ["Spin–orbit coupling, which is left out, takes much of HSE06's gap, so the real masses may be far from these, and even several times lighter.", "Two bands meet at the valence top, to within 5 meV.", "The remaining notes are on the crystal's structure and ground state.", "Spin–orbit coupling takes the ground state's density of states at the Fermi level from 0.00 to 0.10 per eV per atom."]}, "run_times": {"this_property": ["r²SCAN+rVV10 single point with band energies, 4 runs (4 atoms, 196 k-points): from 15 s (bands at 58 k-points) to 26 s (bands at 203 k-points) on 4 vCPUs (Intel Xeon), summing to 93 s.", "r²SCAN+rVV10 single point with band energies, 2 runs (4 atoms, 196 k-points, bands at 320 k-points): 11 to 13 s each on 16 vCPUs.", "BoltzTraP2, band interpolation and Boltzmann transport (4 atoms, 3 bands, 699 irreducible k-points): 28 s on 4 vCPUs (AMD EPYC).", "Together these used 14 vCPU-minutes."]}}